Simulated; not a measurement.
{"formula": "MnGe", "space_group": "P6_3/mmc", "property": "optical response and colour of a metal", "method": {"name": "r²SCAN", "program": "dft", "known_error": "In our tests on 21 metals, its reflectance near 633 nm missed the measured one by 4 percentage points in the median, but by 19 to 28 in copper, TiN and AuAl₂, and in an earlier test by 38 in VN."}, "notes": ["The spectrum is that of independent particles, without local fields or spin–orbit coupling. The free electrons' damping isn't calculated, but taken as 0.1 eV. The transitions between bands are smeared by 0.1 eV, and their lifetimes, which would smooth peaks and dips, are left out.", "A reflectance is a flat surface's at normal incidence, and the colour is that of its mirror reflection in daylight. They and ε are means over polarisations. The film is free-standing and has that mean ε, and the sunlight is AM1.5G. The sphere is far smaller than the wavelength, and a value for a range is a mean over photon energy.", "These are the figures of the magnetic order that is given, and can change much with that order. The plasma energy and colour can be far off if the moments are false.", "The lowest plasmon is taken as the first energy at which ε₁ rises through zero with an ε₂ under 2, or under 5 if that zero is sharp. The strongest peak of energy loss can lie far higher. Over 8 eV ε₁ often grazes zero, so the plasmon can be many eV wide, and another zero could have counted. Its energy hasn't been tested against measurement.", "The remaining notes are on the crystal's structure and ground state.", "r²SCAN can give a metal moments that are too large, or that the real one lacks, and can choose the wrong order.", "r²SCAN's large moments on Mn made several metals' volumes over 5% too large in our tests."], "values": {"unscreened_plasma_energy_of_free_electrons_eV": 5.66, "least_unscreened_plasma_energy_over_polarisations_eV": 5.07, "polarisation_of_plasmon_and_onset": "across c", "lowest_plasmon_eV": 17.71, "interband_onset_eV": null, "reflectance_percent": {"450 nm": 50, "550 nm": 50, "633 nm": 49, "650 nm": 50}, "permittivity_at_633_nm": {"ε1": 2.2, "ε2": 15}, "interband_ε2": {"0.5 eV": 24, "0.75 eV": 29, "1 eV": 23, "1.25 eV": 19, "1.5 eV": 16, "2 eV": 14, "3 eV": 11, "5 eV": 9.1}, "colour_CIELAB": {"L*": 76, "a*": -2, "b*": 1, "C*": 2}, "sunlight_absorbed_by_an_opaque_piece_percent": 42, "daylight_through_a_10_nm_film_percent": 26, "width_of_hyperbolic_range_eV": 0.0, "absorption_of_a_small_sphere_in_water_um2_per_um3": {"400 to 700 nm": 17, "700 to 1350 nm": 6.6}, "mean_interband_ε2_from_800_to_2500_nm": 22}, "structure": {"cell": {"a": 3.59, "c": 5.834}, "sites": [["Mn", "2a", 0, 0, 0], ["Ge", "2c", "1/3", "2/3", 0.25]], "relaxed_in": "r²SCAN", "starting_structure": "a calculated one from the Open Quantum Materials Database"}, "ground_state": {"method": "r²SCAN", "program": "dft", "energy_above_hull_meV_per_atom": 30, "magnetic_order": "ferromagnetic"}, "notes_on_the_results": {"notes": ["The free electrons' plasma energy is 5.66 eV (5.9 across c and 5.1 along c). The plasmon is given for light polarised across c, where the crystal conducts best. That polarisation's ε₁ first rises through zero at 2.80 eV, but with an ε₂ of 11 that is too damped to count as a plasmon. The lowest zero that is sharp, or has little loss, is the plasmon at 17.71 eV.", "Up to 8 eV, the mean ε₂ of the transitions between bands has local peaks of 29 at 0.8 eV, 19 at 2.4 eV and 13 at 3.8 eV. For light polarised across c, the ε₂ of the transitions between bands is already over 1 at 0.3 eV, the lowest energy that is looked at, so no onset is given. A clear window, in which it stays under 1 just above the plasmon, is looked for only where the plasmon lies under 5 eV.", "At 633 nm, by axis, ε is −2.5 + 14i across c and 12 + 16i along c. Depending on the polarisation, it reflects 52% across c and 45% along c, a contrast of 6 points by the unrounded values.", "The absorption of a small sphere of it in water has no strong, clear peak between 0.5 and 5 eV, but rises to 58 μm² per μm³ by 5 eV. The sphere's plasmon needs ε₁ near −3.5 and a small ε₂.", "From 1.10 eV to 2.46 eV, ε₁ is negative for one polarisation and positive for another, and that is the widest of several such stretches. But to count as hyperbolic it has to be larger in size than ε₂ in both, and no such range is 0.05 eV wide. Within that stretch it comes nearest at 1.63 eV, where ε is −7.4 + 16i across c and 7.0 + 15i along c.", "The remaining notes are on the crystal's structure and ground state.", "The crystal's relaxation began in space group Pnma with 8 atoms in the primitive cell, and ended within 0.03 Å of the higher symmetry of space group P6_3/mmc."]}, "run_times": {"this_property": ["r²SCAN single point with independent-particle optics (4 atoms, 3,456 k-points, 1,728-point k-mesh for the optics, 65 bands, k·p interpolation between the k-points, spin-polarised): 39 s on 16 vCPUs (AMD EPYC)."]}}